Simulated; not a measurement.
{"formula": "TiOF", "space_group": "Pmmn", "property": "electric field gradients and quadrupole couplings", "method": {"name": "r²SCAN+U+rVV10 (U = 1.4 eV on Ti)", "program": "dft", "known_error": "In our tests on 74 crystals, none a known magnet or with a U, 83 quadrupole couplings lay typically 10% from the measured ones, but small ones can be far off, and in four salts with nearly degenerate d orbitals Fe's Mössbauer splittings were mostly 1.6 to 3 times too large."}, "notes": ["The gradients are for atoms at rest. Vzz is the tensor's principal value of largest size. A coupling is the size of eQVzz/h, for the isotope's tabulated quadrupole moment Q (Stone, IAEA, INDC(NDS)-0833, 2021).", "The gradients are those of the magnetic state, whose order, uneven filling of the orbitals or slight distortion can give a site a gradient or an asymmetry that the structure's symmetry forbids. Where it makes a site's atoms differ, the largest is given. An NQR line leaves out the hyperfine field of that order, which would split it.", "The remaining notes are on the crystal's structure and ground state.", "r²SCAN+U+rVV10 can choose the wrong magnetic order, or give one to a crystal that really has none.", "A U can give moments to a compound with one d electron that really has none, as it does the metal SrVO₃, and VO₂, whose ions really pair."], "caution": "The crystal's structure or ground state is in some doubt; see the notes after the results.", "values": {"sites": {"Ti": {"Vzz_1e21_V_per_m2": 3.64, "asymmetry": 0.03, "Vzz_axis": "along b", "isotope": "49Ti", "quadrupole_coupling_size_MHz": 21.7, "highest_NQR_line_MHz": 4.66}, "O": {"Vzz_1e21_V_per_m2": -1.93, "asymmetry": 0.25, "isotope": "17O", "quadrupole_coupling_size_MHz": 1.2, "highest_NQR_line_MHz": 0.354}, "F": {"Vzz_1e21_V_per_m2": 3.78, "asymmetry": 0.08}}}, "structure": {"origin_choice": 2, "cell": {"a": 3.284, "b": 3.767, "c": 5.47}, "sites": [["Ti", "2a", 0.25, 0.25, 0.1796], ["O", "2b", 0.25, 0.75, 0.0773], ["F", "2b", 0.25, 0.75, 0.6008]], "relaxed_in": "r²SCAN+U+rVV10 (U = 1.4 eV on Ti)", "starting_structure": "a calculated one from the Open Quantum Materials Database"}, "ground_state": {"method": "r²SCAN+U+rVV10", "program": "dft", "energy_above_hull_meV_per_atom": 21, "magnetic_order": "antiferromagnetic"}, "notes_on_the_results": {"notes": ["The remaining notes are on the crystal's structure and ground state.", "The crystal lies 21 meV per atom above another structure of this formula, one from our own calculations in space group Pmn2_1.", "The electrons with a U may settle in several states, and this is the lowest that a search found in this cell."]}, "run_times": {"this_property": ["r²SCAN+U+rVV10 single point with electric field gradients (12 atoms, 280 k-points, spin-polarised): 25 s on 16 vCPUs (Intel Xeon)."]}}